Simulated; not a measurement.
{"subject": "Diffusion of one Fe adatom on Ir(100)", "series": ["Adatoms on Ir(100), in which the adatom changes", "Fe adatoms on metals' fcc (100) faces, in which the substrate's metal changes"], "substrate": "The cell has Ir₈₀ and one adatom, in 10.84 × 10.84 Å at 90°, and is 23.2 Å high. It was cut from the fcc crystal (a = 3.834 Å in r²SCAN+rVV10), with close-packed rows along x, and its lowest 32 atoms are held. The clean slab was relaxed in each semilocal method, also from one random shake, which found nothing lower by over 0.02 eV. No other reconstruction was tried, whatever the real face does.", "method": {"r²SCAN+rVV10": "Plane-wave PAW in the DFT code, with a cutoff of 570 eV (the middle of a smooth one), 3 × 3 k-points centred on Γ, Gaussian smearing of 0.15 eV extrapolated to zero, and a dipole correction. Spin is collinear, with a free moment. Each site and saddle is converged to 0.03 eV/Å on DFT's own forces, and each saddle's DFT curvature along its path is negative or nearly zero, unless a doubt says otherwise. Forces had an SCF tolerance of 1e-6 eV an atom, which is looser than the default. Each energy had the default, and the program's search for lower electronic states.", "PBEsol": "Converged in the same way at its own lattice constant (-0.1%), with a cutoff of 420 eV. Its points began at r²SCAN+rVV10's, and it had no search of its own for other sites or paths.", "RPBE": "Converged in the same way at its own lattice constant (+1.4%), with a cutoff of 420 eV. Its points began at r²SCAN+rVV10's, and it had no search of its own for other sites or paths.", "search": "The learned potential PET-OMat-S v1.0.0, corrected to this case's 32 r²SCAN+rVV10 points, proposed the structures. From 5 unlike places it found 1 site and traced 1 path between sites, and 2 exchanges with one surface atom, of which DFT followed the lowest if it came within about 0.6 eV of the hops. Every energy here is DFT's, but which sites a saddle joins, and the stability of each point in other directions, rest on that corrected potential.", "left_out": "The energies have no zero-point or thermal part, and no spin–orbit coupling. The cell is neutral, and the surface has no defects but those named."}, "known_errors": ["Against 87 measured barriers on flat faces, mostly of metals, r²SCAN+rVV10's median error is 26% (0.08 eV), more often too high than too low, which misses our mark of 20%. Between cases that share an adatom or a substrate and differ by over 0.1 eV, it has the right order in 169 of 186 pairs, with a mean error of 47% of the mean difference. The measurements have errors too, and those of different laboratories sometimes differ severalfold. On the 67 that all three have, the median errors are 25% in r²SCAN+rVV10, 26% in PBEsol and 19% in RPBE.", "Against 26 measured adsorption energies of metal atoms, nearly all on metals, r²SCAN+rVV10's median error is 26% (0.53 eV; always guessing the measured median gives 15%), and it binds too strongly in 21. That misses our mark of 10%.", "A harder search from other starts, begun on another potential, was made for 24 random cases of this sort. It changed none of 31 barriers by over 0.03 eV, and 2 more had a value in only one of the searches. Rearranged structures are only met by chance, and it met one over 0.1 eV below the usual search's lowest in 1 of those cases. In one its lowest site was 1.6 eV (20%) higher.", "In 15 random cases on flat metals, two more layers with a finer k-mesh and more vacuum changed barriers by a mean of 0.01 eV (2% of their mean size) and at most 0.03 eV, and adsorption energies by a mean of 0.04 eV (1% or less of their mean size) and at most 0.14 eV. In 1 case the larger cell gave no barrier. In one more the two cells' lowest sites were unlike structures, 2.8 eV apart.", "In 11 random cases on flat metals, a wider cell changed barriers by a mean of 0.01 eV (3% of their mean size) and at most 0.07 eV, and adsorption energies by a mean of 0.04 eV (1% of their mean size) and at most 0.11 eV. In one more the two cells' lowest sites were unlike structures, 1.1 eV apart."], "meanings": "An adsorption energy is from the clean slab and the free atom, and is negative where the atom binds. A barrier for hopping is the highest saddle on the lowest route that was found from the adatom's lowest site to a copy of it, less that site's energy. A structure counts as rearranged, and not as a site, if an atom of the slab has left its place, or if the adatom lies over 2 Å below where it would touch the slab from above (by covalent radii). In an exchange the adatom takes a surface atom's place, and that atom becomes the adatom. Its barrier also counts from the lowest site.", "energies_eV": {"barrier for hopping, in the easiest direction": {"r²SCAN+rVV10": 1.085, "PBEsol": 1.045, "RPBE": 0.924}, "barrier for exchange with a surface atom": {"r²SCAN+rVV10": 1.498, "PBEsol": 1.5, "RPBE": 1.265}, "adsorption energy": {"r²SCAN+rVV10": -5.511, "PBEsol": -5.842, "RPBE": -4.643}}, "agreement_between_methods": ["The barrier for hopping spans 0.161 eV among these 3 methods, or 16% of their mean size.", "The adsorption energy spans 1.199 eV among these 3 methods, or 22% of their mean size.", "Of the easiest hop and exchange, the easiest hop is lower in r²SCAN+rVV10, PBEsol and RPBE.", "They agree on the sign of each energy that more than one of them gives."], "rates_per_second": {"about": "At 25, 100, 250 and 400 °C, for crossing one copy of that saddle from the site that its barrier counts from, by transition-state theory with no tunnelling or recrossing. Every method takes r²SCAN+rVV10's prefactors, which treat the adatom alone, on a held slab, as a quantum harmonic oscillator. The prefactors haven't been checked against measurements, and an error of 0.1 eV in a barrier changes a rate 49-fold at 25 °C and 5.6-fold at 400 °C.", "hopping, in the easiest direction": {"prefactor": "4.4e12, 4.4e12, 4.4e12, 4.4e12 (from vibrations of 4.9, 4.9 and 6.8 THz at the site, and 5.1 and 7.3 THz across the saddle)", "r²SCAN+rVV10": "2.0e-6, 9.8e-3, 1.6e2, 3.3e4", "PBEsol": "9.6e-6, 3.4e-2, 3.8e2, 6.6e4", "RPBE": "1.1e-3, 1.5e0, 5.5e3, 5.3e5", "fastest_over_slowest": "5.3e2, 1.5e2, 36, 16"}, "exchange with a surface atom": {"prefactor": "4.4e12, 4.4e12, 4.4e12, 4.4e12 (assumed to be that for hopping in the easiest direction, so these rates may be tenfold off or more)", "r²SCAN+rVV10": "2.1e-13, 2.6e-8, 1.6e-2, 2.7e1", "PBEsol": "2.0e-13, 2.4e-8, 1.6e-2, 2.6e1", "RPBE": "1.8e-9, 3.6e-5, 2.9e0, 1.5e3", "fastest_over_slowest": "9.4e3, 1.5e3, 1.8e2, 57"}}, "routes_in_r²SCAN+rVV10": {"barrier for hopping, in the easiest direction": "Routes of this height span the whole plane. On the corrected potential one of them has 1 move, of 2.7 Å, and advances by (2.7, 0.0) Å.", "barrier for exchange with a surface atom": "On the corrected potential the Ir atom that is pushed out ends 4.0 Å from where the adatom was."}, "sites_and_saddles_in_r²SCAN+rVV10": {"lowest site": {"place": "a fourfold hollow", "nearest_neighbours_A": "2 Ir at 2.48, 2 Ir at 2.49", "height_over_the_clean_slab's_outermost_atom_A": 1.59, "most_displaced_atom_of_the_slab": "Ir, by 0.05 Å", "adatom's_Bader_charge_e": 0.7, "adatom's_Hirshfeld_moment_muB": 3.52, "cell's_moment_muB": 3.82, "change_in_the_work_function_eV": -0.49, "atoms_around_the_adatom_A": "Fe 0.00 0.00 0.00; Ir 1.37 -1.37 -1.55; Ir 1.37 1.37 -1.55; Ir -1.37 1.37 -1.55; Ir -1.37 -1.37 -1.55; Ir 0.00 0.00 -3.39"}, "saddle of the hop": {"energy_over_the_lowest_site_eV": 1.085, "place": "a bridge", "nearest_neighbours_A": "2 Ir at 2.33", "height_over_the_clean_slab's_outermost_atom_A": 1.85, "most_displaced_atom_of_the_slab": "Ir, by 0.09 Å", "adatom's_Bader_charge_e": 0.66, "adatom's_Hirshfeld_moment_muB": 3.6, "cell's_moment_muB": 3.68, "change_in_the_work_function_eV": -0.69, "adatom's_rough_share_of_the_motion_along_the_path": 0.98, "atoms_around_the_adatom_A": "Fe 0.00 0.00 0.00; Ir -1.44 0.00 -1.83; Ir 1.44 0.00 -1.83; Ir 1.36 2.71 -1.84; Ir -1.36 2.71 -1.84; Ir 1.36 -2.71 -1.84; Ir -1.36 -2.71 -1.84; Ir 0.00 1.35 -3.64; Ir 0.00 -1.35 -3.64"}, "saddle of the exchange": {"energy_over_the_lowest_site_eV": 1.498, "nearest_neighbours_A": "2 Ir at 2.39, 1 Ir at 2.41, 1 Ir at 2.69", "height_over_the_clean_slab's_outermost_atom_A": 1.36, "most_displaced_atom_of_the_slab": "Ir, by 1.41 Å, with its neighbours 1 Fe at 2.41, 2 Ir at 2.42 Å", "adatom's_Bader_charge_e": 0.66, "adatom's_Hirshfeld_moment_muB": 3.3, "cell's_moment_muB": 2.68, "change_in_the_work_function_eV": -0.28, "adatom's_rough_share_of_the_motion_along_the_path": 0.15, "atoms_around_the_adatom_A": "Fe 0.00 0.00 0.00; Ir 1.66 -1.07 -1.34; Ir -1.07 1.66 -1.34; Ir -1.69 -1.69 -0.29; Ir 1.65 1.65 -1.34; Ir 0.30 0.30 -3.16; Ir -2.40 0.31 -3.17; Ir 0.31 -2.40 -3.17; Ir -1.03 -3.76 -1.35; Ir -3.76 -1.03 -1.35"}}, "clean_surface": {"work_function_eV": {"r²SCAN+rVV10": 5.73, "PBEsol": 5.68, "RPBE": 5.4}, "top_layer's_d_band_centre_from_the_Fermi_level_eV": {"r²SCAN+rVV10": {"Ir": -2.19}}}, "free_atom": {"moment_muB": {"r²SCAN+rVV10": 4.0, "PBEsol": 4.0, "RPBE": 4.0}}, "run_times": ["r²SCAN+rVV10 relaxation of a bulk metal in the DFT code (1 atoms): 12 s on 8 vCPUs (AMD EPYC).", "r²SCAN+rVV10 relaxation of a clean slab (80 atoms): 676 s on 16 vCPUs (AMD EPYC).", "search for sites and paths on the learned potential PET-OMat-S v1.0.0 (81 atoms): 127 s on 8 vCPUs (AMD EPYC).", "r²SCAN+rVV10 single points that steer the search in the DFT code, 3 runs (81 atoms): 21 to 24 s each on one H100.", "search for sites and paths on the learned potential PET-OMat-S v1.0.0, corrected to the DFT points so far, 4 runs (81 atoms): 131 to 173 s each on 8 vCPUs (AMD EPYC).", "r²SCAN+rVV10 points that settle a minimum, and its search for lower states, in the DFT code, 4 runs (81 atoms): 44 to 242 s each on one H100.", "r²SCAN+rVV10 points that settle a saddle, and its search for lower states, in the DFT code, 2 runs (81 atoms): 65 to 79 s each on one H100.", "r²SCAN+rVV10 single point of a clean slab, with the search for lower states, in the DFT code (80 atoms): 773 s on 16 vCPUs (AMD EPYC).", "r²SCAN+rVV10 states of a free atom in the DFT code (1 atoms): 213 s on 8 vCPUs (AMD EPYC).", "r²SCAN+rVV10 single points for the adatom's vibrations in the DFT code, 2 runs (81 atoms): 52 to 53 s each on one H100.", "PBEsol relaxation of a bulk metal in the DFT code (1 atoms): 8 s on 8 vCPUs (AMD EPYC).", "PBEsol relaxation of a clean slab, 2 runs (80 atoms): 42 to 250 s each on 16 vCPUs (AMD EPYC).", "PBEsol single point of a clean slab, with the search for lower states, in the DFT code (80 atoms): 277 s on 16 vCPUs (AMD EPYC).", "PBEsol states of a free atom in the DFT code (1 atoms): 20 s on 8 vCPUs (AMD EPYC).", "PBEsol points that settle a minimum, and its search for lower states, in the DFT code (81 atoms): 34 s on one H100.", "PBEsol points that settle a saddle, and its search for lower states, in the DFT code, 2 runs (81 atoms): 42 to 43 s each on one H100.", "RPBE relaxation of a bulk metal in the DFT code (1 atoms): 9 s on 8 vCPUs (AMD EPYC).", "RPBE relaxation of a clean slab, 2 runs (80 atoms): 30 to 284 s each on 16 vCPUs (AMD EPYC).", "RPBE single point of a clean slab, with the search for lower states, in the DFT code (80 atoms): 300 s on 16 vCPUs (AMD EPYC).", "RPBE states of a free atom in the DFT code (1 atoms): 76 s on 8 vCPUs (AMD EPYC).", "RPBE points that settle a minimum, and its search for lower states, in the DFT code (81 atoms): 32 s on one H100.", "RPBE points that settle a saddle, and its search for lower states, in the DFT code, 2 runs (81 atoms): 38 to 46 s each on one H100."]}